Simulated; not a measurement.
{"step": "Si–Si + H₂S → Si–SH + H–Si", "site": "one of the stack's own Si–Si bonds", "place": "1.2 Å into the Si from interface 1, Si(001) under nitrided SiO₂", "stack": "nitrided SiO₂ on Si(001)", "series": ["the reactions of one bond (at Si128–Si129, one of the stack's own Si–Si bonds) in a stack of nitrided SiO₂ on Si(001), by the reagent"], "model": "The clean cell has 262 atoms and is 12.2 × 12.2 Å in the plane. It repeats 18 Å of Si and 12 Å of amorphous SiO₂, with no vacuum. In the plane the Si has r²SCAN's lattice constant (a = 5.444 Å). The film is one small, fully bonded network of about 2.3 g/cm³, which stands in for the glass. It has six N atoms near interface 1 and three near interface 2, but its band edges and permittivity are taken as the pure oxide's. The channel's atoms with one, two and three bonds to O or N number 4, 4 and 2 at interface 1, and 4, 6 and 1 at interface 2. The cell is one of 48 networks that were annealed by switching bonds under a model of springs, with five H atoms on chosen sorts of site. The learned potential PET-MAD relaxed the lowest, and r²SCAN chose among eight for a low energy, a clean gap, a small field in the channel and a usual density. The cell was aged until 47 anneals and pushes with PET-MAD proposed nothing that r²SCAN put 0.01 eV lower. r²SCAN then relaxed its atoms and its period. A real interface has many local structures, and this is only one.", "method": "Plane-wave PAW DFT in our DFT code, with waves that fade out about a cutoff of 510 eV and end at 561, the one k-point (¼, ¼, ¼) and 0.01 eV of Gaussian smearing. A model of springs sketched routes for this step, with its possible partners and the sides from which they meet. A learned potential followed those, and proposed 4 routes. The meta-GGA r²SCAN took a single point at each one's top, and relaxed the ends of each, with all atoms free in a fixed lattice. It ran a climbing-image nudged elastic band of five inner images on 1 of them. The screened hybrid HSE06 then relaxed that route's ends and band again. The values in the double range-separated hybrid HISS are single points on HSE06's structures. The values in r²SCAN+rVV10 and the GGA RPBE are single points on r²SCAN's structures. The periodic images of each stage's fitted dipole are removed by this study's own model of layered dielectrics. Every functional's start, top and end were solved with a search for lower electronic states. This is one step at one site of one model, and another mechanism can be lower. The energies have no vibrations, tunnelling or temperature.", "known_errors": "Against 10 measured activation energies of H₂'s reaction with dangling bonds and of the H's loss, with zero-point terms, HSE06 was 0.35 eV off on average (16% of their size). That missed our marks, but beat predicting no change between like cases. The others' mean misses were: HISS 0.36 eV (17%), r²SCAN 0.39 eV (18%). At the Si and Ge of a channel, its barriers counted from H₂ in the gas were on average 0.33 eV too low (21%), and its energies to free an H atom 0.48 eV too high (18%). Some of the measured barriers count from H₂ dissolved in the oxide, which could move that first error by 0.1 eV (6%) either way. Those are all in Si, SiGe, SiC or SiO₂, and no other material's, passivant's or step's energy was checked. In 162 cases drawn at random, a wider search from another seed found a top over 0.1 eV lower in r²SCAN for 11, by up to 1.05 eV (65% of its barrier). In 124 cases, VASP's r²SCAN barrier on the same structures differed by 0.01 eV on average (0.9%).", "conventions": "The reaction energy is the end's less the start's. Each is this route's own local minimum, with the reactants or the products side by side, and their lowest form can lie well under it. Atoms keep their numbers in the clean stack, but for added ones and the site's own H, which follow those, and z runs across the layers. Each near atom is given in one periodic image, so a bond may cross the cell's edge. An IAO charge is an atom's charge in our DFT code's intrinsic atomic orbitals.", "bonds_in_HSE06": {"broken": ["Si128–Si129", "S263–H265"], "formed": ["Si128–H265", "Si129–S263"]}, "barrier_eV": {"HSE06": 2.09, "HISS": 2.16, "r²SCAN": 1.86, "r²SCAN+rVV10": 1.79, "RPBE": 2.25}, "reverse_barrier_eV": {"HSE06": 1.07, "HISS": 1.15, "r²SCAN": 0.95, "r²SCAN+rVV10": 0.94, "RPBE": 0.96}, "reaction_energy_eV": {"HSE06": 1.02, "HISS": 1.01, "r²SCAN": 0.9, "r²SCAN+rVV10": 0.85, "RPBE": 1.29}, "eV over the neutral site alone and H₂S in the gas": {"start": {"HSE06": 0.16, "HISS": 0.11, "r²SCAN": -0.05, "r²SCAN+rVV10": -0.35, "RPBE": 0.49}, "top": {"HSE06": 2.24, "HISS": 2.27, "r²SCAN": 1.81, "r²SCAN+rVV10": 1.44, "RPBE": 2.74}, "end": {"HSE06": 1.18, "HISS": 1.12, "r²SCAN": 0.85, "r²SCAN+rVV10": 0.5, "RPBE": 1.78}}, "agreement_of_the_functionals": {"spread_of_the_barrier": "0.46 eV, or 22% of HSE06's barrier", "all_give_the_reaction_energy_one_sign": true}, "paths": {"HSE06": {"distance_along_it_angstrom": [0.0, 2.37, 5.38, 7.79, 10.18, 15.06, 16.71], "uncorrected_energy_eV": [0.0, 0.06, 0.01, 0.13, 0.44, 2.09, 1.02], "lengths_angstrom": {"Si128–Si129": [2.52, 2.52, 2.51, 2.52, 2.51, 3.03, 3.34], "Si128–H265": [5.18, 5.23, 6.85, 4.94, 4.55, 1.74, 1.54], "Si129–S263": [6.42, 6.57, 6.25, 6.41, 4.68, 3.12, 2.21], "S263–H265": [1.34, 1.34, 1.34, 1.34, 1.33, 1.96, 2.65]}}, "r²SCAN": {"distance_along_it_angstrom": [0.0, 1.64, 3.94, 5.86, 7.51, 9.35, 10.94], "uncorrected_energy_eV": [0.0, 0.17, 0.41, 0.51, 0.77, 1.86, 0.9], "lengths_angstrom": {"Si128–Si129": [2.52, 2.52, 2.52, 2.51, 2.55, 3.04, 3.31], "Si128–H265": [5.16, 4.79, 3.99, 4.08, 2.59, 1.74, 1.55], "Si129–S263": [6.37, 6.13, 5.02, 3.86, 3.84, 3.15, 2.23], "S263–H265": [1.34, 1.34, 1.34, 1.33, 1.35, 1.98, 2.65]}}}, "hydrogen's_vibrations_in_r²SCAN": {"moving_atoms_with_all_others_held": ["H265"], "harmonic_modes_per_cm": {"start": [226, 830, 2689], "top": ["610i", 843, 1489], "end": [632, 951, 1726]}, "zero_point_energy_to_add_eV": {"barrier": {"H": -0.088, "D": -0.062}, "reverse_barrier": {"H": -0.06, "D": -0.043}, "reaction_energy": {"H": -0.027, "D": -0.019}}}, "rates": {"about": "Estimates as (kT/h) exp(−barrier/kT), with any zero-point term above, and with no entropy or tunnelling. They are for atoms that already lie as at that end, so the supply of a reactant isn't in them. A barrier under 0.15 eV has none, nor has a path with no top between its ends, or an end that is held or that lies over a dip. The isotope ratio is from the harmonic partition functions of the modes above. An error of 0.1 eV is a factor of 18 at 125 °C, and of 6 at 400 °C.", "forward at 125 °C": {"log10_per_second": {"HSE06": -12.4, "HISS": -13.3, "r²SCAN": -9.5, "r²SCAN+rVV10": -8.6, "RPBE": -14.4}, "spread_in_decades": 5.8, "rate_over_that_with_D_for_every_moving_H": 2.6}, "forward at 400 °C": {"log10_per_second": {"HSE06": -1.8, "HISS": -2.4, "r²SCAN": -0.1, "r²SCAN+rVV10": 0.4, "RPBE": -3.0}, "spread_in_decades": 3.4, "rate_over_that_with_D_for_every_moving_H": 2.0}, "reverse at 125 °C": {"log10_per_second": {"HSE06": 0.1, "HISS": -0.9, "r²SCAN": 1.7, "r²SCAN+rVV10": 1.8, "RPBE": 1.5}, "spread_in_decades": 2.7, "rate_over_that_with_D_for_every_moving_H": 1.8}, "reverse at 400 °C": {"log10_per_second": {"HSE06": 5.6, "HISS": 5.0, "r²SCAN": 6.5, "r²SCAN+rVV10": 6.6, "RPBE": 6.4}, "spread_in_decades": 1.6, "rate_over_that_with_D_for_every_moving_H": 1.6}}, "electrons_in_HSE06": {"gap of Si, eV": 1.13, "start": {"iao_charges": {"S263": -0.23, "H264": 0.12, "H265": 0.12, "Si128": 0.41, "Si129": 0.53}, "localised orbitals over the valence edge of Si": [{"eV": -1.45, "spin": "both", "filling": 1.0, "largest_shares": {"S263": 0.66}}]}, "top": {"iao_charges": {"S263": -0.52, "H264": 0.08, "H265": -0.04, "Si128": 0.6, "Si129": 0.71}, "localised orbitals over the valence edge of Si": [{"eV": -0.86, "spin": "both", "filling": 1.0, "largest_shares": {"S263": 0.26}}, {"eV": -0.52, "spin": "both", "filling": 1.0, "largest_shares": {"S263": 0.2, "H265": 0.05}}]}, "end": {"iao_charges": {"S263": -0.31, "H264": 0.11, "H265": -0.16, "Si128": 0.59, "Si129": 0.75}}}, "ends_in_HSE06": {"start": [{"atom": "S263", "bonds_angstrom": {"H265": 1.337, "H264": 1.338}, "bond_angles_degrees": [92.0]}, {"atom": "H264", "bonds_angstrom": {"S263": 1.338}}, {"atom": "H265", "bonds_angstrom": {"S263": 1.337}}, {"atom": "Si128", "bonds_angstrom": {"N142": 1.764, "Si117": 2.35, "Si112": 2.376, "Si129": 2.516}, "bond_angles_degrees": [102.7, 103.8, 104.7, 108.1, 115.3, 120.7]}, {"atom": "Si129", "bonds_angstrom": {"O240": 1.678, "Si118": 2.355, "Si119": 2.355, "Si128": 2.516}, "bond_angles_degrees": [103.4, 105.0, 108.7, 108.7, 109.7, 120.8]}], "end": [{"atom": "S263", "bonds_angstrom": {"H264": 1.339, "Si129": 2.211}, "bond_angles_degrees": [108.1]}, {"atom": "H264", "bonds_angstrom": {"S263": 1.339}}, {"atom": "H265", "bonds_angstrom": {"Si128": 1.535}}, {"atom": "Si128", "bonds_angstrom": {"H265": 1.535, "N142": 1.744, "Si117": 2.3, "Si112": 2.369}, "bond_angles_degrees": [86.7, 102.0, 103.8, 111.6, 116.7, 125.8]}, {"atom": "Si129", "bonds_angstrom": {"O240": 1.674, "S263": 2.211, "Si119": 2.362, "Si118": 2.437}, "bond_angles_degrees": [83.8, 96.9, 97.7, 105.3, 129.5, 151.3]}]}, "near_atoms_in_HSE06_angstrom": {"start": {"H265": [2.25, 0.75, 3.5], "Si129": [-0.9, 1.01, -0.58], "Si128": [-0.15, -1.39, -0.56], "S263": [3.32, 0.38, 4.21], "H264": [3.56, 1.64, 4.6], "N142": [-0.3, -2.22, 0.99], "O240": [-1.24, 1.82, 0.86], "O228": [-2.07, -0.29, 2.04], "Si119": [0.77, 2.16, -1.76], "Si112": [1.92, -1.35, -1.72], "Si157": [-1.79, -1.89, 1.84], "Si174": [-1.88, 1.31, 2.26], "Si118": [-2.86, 0.96, -1.89], "Si117": [-1.74, -2.44, -1.94], "Si160": [0.93, -2.99, 1.96], "O252": [3.29, 1.0, 0.03], "Si121": [2.78, 2.46, -0.55], "O210": [1.07, -1.86, 3.14], "O195": [2.32, -3.1, 1.15], "N139": [-0.88, 1.92, 3.55], "Si108": [-2.31, -0.73, -3.39], "H132": [0.52, -4.1, -0.33], "O246": [1.6, 2.99, 3.03], "Si185": [-0.18, -1.88, 4.17], "O215": [-0.45, -0.48, 4.82], "Si158": [2.73, 3.85, 2.27], "O192": [3.89, -2.58, 3.19], "O191": [4.23, 3.61, 2.82], "O260": [2.31, 3.08, 6.42], "O186": [5.44, -1.71, 5.08], "Si166": [3.47, 3.26, 7.51]}, "top, those over 0.1 Å from the start": {"H265": [0.0, 0.0, 0.0], "Si129": [-0.97, 1.25, -0.58], "Si128": [-0.08, -1.64, -0.56], "S263": [1.43, 0.46, 1.27], "H264": [0.59, 0.28, 2.29], "N142": [-0.32, -2.35, 1.01], "O240": [-1.46, 1.96, 0.84], "O252": [3.63, 1.09, -0.16], "O210": [1.04, -1.95, 3.2]}, "end, those over 0.1 Å from the start": {"H265": [-0.82, -0.49, -0.76], "Si129": [-0.84, 1.4, -0.34], "Si128": [-0.11, -1.85, -0.68], "S263": [0.87, 0.72, 0.88], "H264": [0.4, 0.16, 2.0], "N142": [-0.33, -2.34, 0.98], "O240": [-1.67, 2.17, 0.89], "O228": [-2.05, -0.22, 1.91], "Si119": [0.84, 2.25, -1.77], "Si174": [-2.03, 1.38, 2.28], "Si118": [-2.75, 0.94, -1.79], "Si117": [-1.8, -2.65, -2.03], "O252": [3.56, 1.07, -0.09], "Si121": [2.87, 2.5, -0.55], "Si108": [-2.24, -0.77, -3.33], "O186": [5.36, -1.63, 5.08]}}, "run_times": ["r²SCAN relaxation in our DFT code (262 atoms): 54 s on 16 vCPUs (AMD EPYC).", "r²SCAN single point with a search for lower states in our DFT code, 4 runs (262 to 265 atoms): 104 to 148 s each on 16 vCPUs (AMD EPYC).", "sketches of the reaction's routes from a model of springs: 5 s on 2 vCPUs (AMD EPYC).", "searches for saddles and their ends with a learned potential, and not DFT (265 atoms): 117 s on one shared H100.", "r²SCAN single point in our DFT code, 4 runs (265 atoms): 31 to 45 s each on 16 vCPUs (AMD EPYC).", "r²SCAN relaxation of a reaction's end in our DFT code, 8 runs (265 atoms): 63 to 107 s each on 16 vCPUs (AMD EPYC).", "r²SCAN elastic band in our DFT code (265 atoms): 816 s on 16 vCPUs (AMD EPYC).", "HSE06 relaxation in our DFT code (262 atoms): 19 s on one H200.", "HSE06 single point with a search for lower states in our DFT code, 4 runs (262 to 265 atoms): 33 to 37 s each on one H200.", "HSE06 relaxation of a reaction's end in our DFT code, 2 runs (265 atoms): 200 to 356 s each on 16 vCPUs (AMD EPYC).", "HSE06 elastic band in our DFT code (265 atoms): 166 s on one H200.", "HISS single point with a search for lower states in our DFT code, 4 runs (262 to 265 atoms): 56 to 62 s each on one H200.", "RPBE single point with a search for lower states in our DFT code, 4 runs (262 to 265 atoms): 68 to 96 s each on 16 vCPUs (AMD EPYC).", "r²SCAN+rVV10 single point with a search for lower states in our DFT code, 4 runs (262 to 265 atoms): 89 to 148 s each on 16 vCPUs (AMD EPYC).", "r²SCAN displacements of hydrogen in our DFT code, 3 runs (265 atoms): 139 to 180 s each on 16 vCPUs (AMD EPYC)."]}